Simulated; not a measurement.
{"material": "amorphous Zr₀.₇Mg₀.₃O₁.₇ on monolayer WS₂", "family": "amorphous insulators on monolayer channels", "design": {"channel": "WS2", "host": "Zr", "guest": "Mg", "share": 0.3, "nitrogen": 0}, "what": "one periodic stack of amorphous Zr₀.₇Mg₀.₃O₁.₇ and monolayer WS₂, with two interfaces", "formula": "Mg13W12Zr30H8O77S24", "method": "A stack is periodic, with one perfect trigonal prismatic sheet of 12 formula units between the two faces of a film of the insulator. The film was melted and quenched alone by the learned potential PET-MAD, with every mass set to 25 u, and four hydrogens on each face, which extra anions balance (two H₂O in an oxide). Restraints kept it within 21 Å, the anions apart, and each hydrogen on an anion near its face. That potential, with D3's dispersion, laid the sheet on the film and set the stack's height. Then r²SCAN+rVV10 relaxed its atoms for up to about eight steps at Γ, and r²SCAN at one other k-point lined up the sheet and the film's middle by the potentials at their atoms. The insulator's edges are medians over 6 cells of the glass alone, which PET-MAD quenched and r²SCAN relaxed. They are from PBE0 with 1/ε∞ of exact exchange, in one snapshot of PET-MAD's zero-point and 300 K vibrations. The sheet is cut from the 2H crystal, as r²SCAN+rVV10 relaxes that. Its edges are the free sheet's in HSE06, each moved as spin–orbit coupling moves r²SCAN's. The code is our DFT code, but for the crystal, the spin–orbit shifts and the glass's ε∞, which are VASP's.", "check_against_measurements": {"summary": "This method failed its check, against 20 barriers for holes by photoemission on MoS₂ and WS₂ of one or more layers. A change of insulator was 1.31 eV off (root mean square), where 0.5 was allowed and predicting no change gives 1.28. The values were 1.0 eV off, and the worst, one each of TiO₂ and ZnO, 2.5 eV. Three changes of channel on silica were 0.95 eV off, against 0.57. Six conduction edges by internal photoemission were from 0.4 eV too low to 1.4 eV too high. These figures are from before hydrogen was tethered to the anions in the melt. The channel's gap, which the barrier for electrons subtracts, is unchecked, as are the density, the permittivity and the bonds.", "properties": {}}, "caveats": ["The barriers rest on the dipoles of the film's faces, which the potential and the assumed amount of hydrogen set, and the standard errors leave that out. The potential feels no long-range field, and nothing keeps a film unpolarised. So a stack's barriers are for the film's middle, between faces whose own can differ by 2 eV. An insulator that is grown on a sheet may meet it quite differently, and its screening of the sheet's gap isn't included.", "A stack has a gap if r²SCAN gives it over 0.3 eV at its one k-point. The others are averaged in, and the mean is unsound if they are the majority.", "By our own rule, a cell is partly crystallised if its cations' strongest Bragg peak is over half a perfect crystal's. Glassy ones have 0.15 to 0.4 of it, and some lie between.", "The hybrid's gaps of these glasses can miss those of real films by about 2 eV either way. Silica's is 9.9 eV against a measured 8.9 (Afanas'ev and Stesmans, 2000).", "The quick quench leaves defects in some films, such as molecules of water, or silicon with under four anions."], "against_photoemission": "This very pair wasn't compared. In the check's ZrO₂ on monolayer WS₂, the barrier for holes is 0.57 eV below one group's measured value. This design may miss by another amount.", "this_stack": {"electron_barrier_ev": 1.971, "hole_barrier_ev": 1.658, "r2scan_gap_at_one_k_point_ev": 2.48}, "mean_of_all_stacks": {"electron_barrier_ev": 2.061, "hole_barrier_ev": 1.567, "percent_with_a_gap": 100.0}, "partly_crystallised": false, "strongest_bragg_peak_of_the_cations": 0.288, "closest_pair_across_without_hydrogen": {"atoms": "S–O", "angstrom": 3.0}, "hydrogens_on_no_anion": 0, "oxygens_with_two_or_more_hydrogens": 0, "quench_ps": 14.1, "structure_from_learned_potential": {"lattice_angstrom": [[10.97, 0.0, 0.0], [-5.485, 9.5, 0.0], [0.0, 0.0, 26.147]], "sites_fractional": [["W", 0.1693, 0.667, 0.0531], ["S", 0.837, 0.3338, 0.9921], ["S", 0.8335, 0.3321, 0.1103], ["W", 0.3357, 0.9997, 0.0519], ["S", 0.0039, 0.6664, 0.9926], ["S", 0.0015, 0.6663, 0.112], ["W", 0.1689, 0.1663, 0.0519], ["S", 0.8362, 0.8328, 0.9923], ["S", 0.8364, 0.8335, 0.1117], ["W", 0.3375, 0.4997, 0.0532], ["S", 0.0024, 0.1669, 0.9922], ["S", 0.0022, 0.166, 0.1119], ["W", 0.5027, 0.833, 0.0524], ["S", 0.1711, 0.5001, 0.9951], ["S", 0.1682, 0.4989, 0.1125], ["W", 0.5022, 0.333, 0.0517], ["S", 0.169, 0.9992, 0.9921], ["S", 0.1691, 0.9999, 0.1114], ["W", 0.6691, 0.6666, 0.0521], ["S", 0.3354, 0.3338, 0.9923], ["S", 0.3357, 0.3317, 0.1119], ["W", 0.8357, 0.9996, 0.0519], ["S", 0.5019, 0.6659, 0.9927], ["S", 0.5036, 0.6674, 0.1124], ["W", 0.6681, 0.1654, 0.0512], ["S", 0.3351, 0.8319, 0.9928], ["S", 0.3362, 0.8344, 0.1122], ["W", 0.8357, 0.5002, 0.0517], ["S", 0.5015, 0.1661, 0.9917], ["S", 0.5024, 0.1665, 0.1112], ["W", 0.0025, 0.833, 0.0521], ["S", 0.6694, 0.5003, 0.992], ["S", 0.6692, 0.4996, 0.1115], ["W", 0.0018, 0.3317, 0.0524], ["S", 0.6688, 0.9987, 0.992], ["S", 0.6696, 0.0009, 0.1116], ["O", 0.5394, 0.3642, 0.6373], ["Mg", 0.7303, 0.5593, 0.5963], ["O", 0.07, 0.7443, 0.3938], ["Zr", 0.0695, 0.175, 0.3372], ["Zr", 0.2058, 0.5998, 0.5588], ["Zr", 0.8865, 0.3438, 0.5346], ["O", 0.3383, 0.2265, 0.7597], ["Mg", 0.6615, 0.6282, 0.8185], ["Mg", 0.337, 0.2405, 0.4385], ["O", 0.3913, 0.5843, 0.5829], ["Zr", 0.4298, 0.7329, 0.4539], ["O", 0.0909, 0.507, 0.8877], ["O", 0.4759, 0.1734, 0.2963], ["O", 0.2512, 0.2977, 0.3856], ["O", 0.4801, 0.4343, 0.456], ["O", 0.1435, 0.3827, 0.3175], ["O", 0.885, 0.9193, 0.6753], ["Zr", 0.8442, 0.5419, 0.7388], ["O", 0.9364, 0.3908, 0.2202], ["O", 0.2061, 0.2851, 0.4863], ["O", 0.6567, 0.6626, 0.6408], ["O", 0.6859, 0.4755, 0.8453], ["O", 0.5665, 0.1499, 0.4992], ["Zr", 0.2154, 0.7082, 0.3571], ["Zr", 0.6821, 0.2952, 0.6538], ["O", 0.4471, 0.2844, 0.5309], ["O", 0.5787, 0.1218, 0.7], ["O", 0.7694, 0.8253, 0.8299], ["O", 0.8235, 0.5232, 0.6585], ["Zr", 0.6229, 0.3632, 0.4827], ["Zr", 0.0837, 0.9253, 0.4268], ["O", 0.2131, 0.5582, 0.7736], ["O", 0.1553, 0.3001, 0.6956], ["O", 0.134, 0.3015, 0.8103], ["O", 0.6362, 0.3881, 0.7377], ["Zr", 0.3802, 0.0415, 0.7302], ["Zr", 0.6112, 0.7499, 0.5879], ["O", 0.7436, 0.8808, 0.5291], ["O", 0.172, 0.5492, 0.6431], ["Zr", 0.2518, 0.0327, 0.2965], ["O", 0.0508, 0.493, 0.3996], ["Zr", 0.9532, 0.5744, 0.4438], ["Zr", 0.9791, 0.4108, 0.2923], ["Mg", 0.5751, 0.5184, 0.6936], ["O", 0.8552, 0.3318, 0.7146], ["O", 0.3259, 0.5988, 0.3888], ["O", 0.1068, 0.615, 0.2956], ["O", 0.0364, 0.0265, 0.7554], ["Mg", 0.3483, 0.4032, 0.3214], ["O", 0.1177, 0.7159, 0.586], ["O", 0.9868, 0.1589, 0.6222], ["Zr", 0.5053, 0.31, 0.8068], ["O", 0.3416, 0.8369, 0.7171], ["O", 0.9826, 0.2119, 0.4057], ["O", 0.6143, 0.7372, 0.4413], ["O", 0.527, 0.1374, 0.7938], ["O", 0.3444, 0.7779, 0.5218], ["O", 0.8043, 0.3619, 0.3339], ["O", 0.5506, 0.2567, 0.4094], ["O", 0.9803, 0.5694, 0.7975], ["O", 0.6093, 0.5934, 0.537], ["O", 0.8439, 0.3102, 0.6108], ["Zr", 0.4854, 0.9759, 0.5531], ["O", 0.4071, 0.5506, 0.6972], ["O", 0.7571, 0.5702, 0.443], ["Mg", 0.5908, 0.5701, 0.4022], ["O", 0.2277, 0.9275, 0.7873], ["O", 0.0849, 0.3785, 0.5595], ["O", 0.6889, 0.0774, 0.4032], ["O", 0.1227, 0.037, 0.5993], ["O", 0.7599, 0.6703, 0.7504], ["O", 0.0708, 0.0109, 0.5042], ["O", 0.8864, 0.1613, 0.5097], ["O", 0.3109, 0.9897, 0.5578], ["O", 0.2738, 0.3019, 0.5892], ["Zr", 0.5008, 0.057, 0.4303], ["O", 0.3356, 0.1947, 0.859], ["O", 0.3031, 0.8945, 0.3228], ["Zr", 0.3893, 0.438, 0.5268], ["Zr", 0.0365, 0.4141, 0.8225], ["Zr", 0.0688, 0.1705, 0.5503], ["O", 0.8983, 0.1634, 0.2983], ["Mg", 0.2803, 0.439, 0.6401], ["Mg", 0.3776, 0.7149, 0.6712], ["Zr", 0.0773, 0.0847, 0.6725], ["O", 0.8342, 0.2711, 0.8226], ["O", 0.2903, 0.0449, 0.4349], ["Zr", 0.0833, 0.8672, 0.555], ["Mg", 0.0305, 0.6161, 0.6463], ["O", 0.8796, 0.902, 0.4342], ["Zr", 0.7768, 0.0061, 0.4575], ["O", 0.0913, 0.9983, 0.3519], ["O", 0.0003, 0.7616, 0.483], ["O", 0.0392, 0.5394, 0.506], ["Zr", 0.7176, 0.1663, 0.7628], ["O", 0.4733, 0.4848, 0.7978], ["Zr", 0.8356, 0.8918, 0.7478], ["Zr", 0.2861, 0.4149, 0.7586], ["O", 0.8127, 0.3573, 0.4579], ["Mg", 0.6114, 0.3427, 0.3379], ["Zr", 0.1749, 0.4048, 0.4242], ["Mg", 0.8392, 0.2752, 0.3938], ["Mg", 0.1849, 0.0939, 0.8058], ["Mg", 0.9917, 0.3211, 0.6577], ["O", 0.0436, 0.7021, 0.7113], ["O", 0.7345, 0.9987, 0.7559], ["Zr", 0.1741, 0.73, 0.7665], ["O", 0.5433, 0.4762, 0.3377], ["O", 0.5102, 0.8543, 0.6124], ["O", 0.2372, 0.2112, 0.29], ["O", 0.7563, 0.4357, 0.5445], ["O", 0.2933, 0.5419, 0.487], ["Zr", 0.7907, 0.7416, 0.4936], ["Zr", 0.3723, 0.1757, 0.5998], ["O", 0.2838, 0.0832, 0.6732], ["O", 0.8733, 0.7479, 0.5669], ["O", 0.5457, 0.1441, 0.6025], ["O", 0.5716, 0.9382, 0.4836], ["O", 0.3699, 0.8473, 0.4137], ["O", 0.1689, 0.9396, 0.2315], ["H", 0.8008, 0.092, 0.2978], ["H", 0.8819, 0.3351, 0.1918], ["H", 0.1497, 0.8454, 0.2249], ["H", 0.5138, 0.1116, 0.2927], ["H", 0.7527, 0.8853, 0.8519], ["H", 0.1399, 0.5101, 0.9188], ["H", 0.7651, 0.4745, 0.8607], ["H", 0.3385, 0.183, 0.8954]]}, "structure_after_r2scan": {"lattice_angstrom": [[10.97, 0.0, 0.0], [-5.485, 9.5, 0.0], [0.0, 0.0, 26.147]], "sites_fractional": [["W", 0.1677, 0.6314, 0.0553], ["S", 0.8351, 0.2981, 0.994], ["S", 0.8319, 0.2955, 0.1134], ["W", 0.3342, 0.9644, 0.0543], ["S", 0.0019, 0.6311, 0.9947], ["S", 0.0005, 0.631, 0.115], ["W", 0.1678, 0.1311, 0.0544], ["S", 0.8346, 0.7973, 0.9945], ["S", 0.8351, 0.7982, 0.1145], ["W", 0.3358, 0.4643, 0.0555], ["S", 0.0013, 0.1313, 0.9943], ["S", 0.0009, 0.1304, 0.1146], ["W", 0.501, 0.7974, 0.0547], ["S", 0.17, 0.4646, 0.9966], ["S", 0.1674, 0.4636, 0.1152], ["W", 0.5013, 0.2975, 0.0544], ["S", 0.1676, 0.9645, 0.9942], ["S", 0.1681, 0.9647, 0.1143], ["W", 0.6681, 0.6311, 0.0547], ["S", 0.3349, 0.2982, 0.9946], ["S", 0.3348, 0.2965, 0.1149], ["W", 0.8347, 0.9644, 0.0543], ["S", 0.5011, 0.6305, 0.9949], ["S", 0.5023, 0.6318, 0.1151], ["W", 0.667, 0.1303, 0.0535], ["S", 0.3338, 0.7967, 0.9947], ["S", 0.3349, 0.7986, 0.1148], ["W", 0.8348, 0.4646, 0.0545], ["S", 0.5002, 0.131, 0.9939], ["S", 0.5013, 0.1306, 0.1141], ["W", 0.0014, 0.7976, 0.0545], ["S", 0.6682, 0.4647, 0.9945], ["S", 0.6681, 0.4641, 0.1146], ["W", 0.0006, 0.2968, 0.0547], ["S", 0.6674, 0.963, 0.9941], ["S", 0.6681, 0.965, 0.1141], ["O", 0.5405, 0.3749, 0.6364], ["Mg", 0.7334, 0.5709, 0.5956], ["O", 0.0695, 0.7556, 0.3926], ["Zr", 0.0664, 0.1862, 0.3359], ["Zr", 0.2051, 0.6098, 0.5576], ["Zr", 0.8856, 0.3533, 0.5337], ["O", 0.3389, 0.2403, 0.759], ["Mg", 0.6674, 0.6404, 0.8178], ["Mg", 0.3369, 0.2513, 0.4365], ["O", 0.3914, 0.5945, 0.5816], ["Zr", 0.4306, 0.7438, 0.4536], ["O", 0.0807, 0.496, 0.8911], ["O", 0.4734, 0.1849, 0.294], ["O", 0.2491, 0.3082, 0.3845], ["O", 0.4793, 0.4442, 0.4548], ["O", 0.1439, 0.3956, 0.317], ["O", 0.8986, 0.9246, 0.6737], ["Zr", 0.8461, 0.5464, 0.7378], ["O", 0.9488, 0.4038, 0.2179], ["O", 0.2053, 0.2947, 0.4856], ["O", 0.6592, 0.6744, 0.6398], ["O", 0.6854, 0.4842, 0.8456], ["O", 0.5679, 0.1623, 0.498], ["Zr", 0.2169, 0.7211, 0.3568], ["Zr", 0.6789, 0.3024, 0.653], ["O", 0.4476, 0.295, 0.5302], ["O", 0.5739, 0.1301, 0.6997], ["O", 0.7767, 0.8384, 0.828], ["O", 0.8251, 0.5316, 0.6577], ["Zr", 0.6223, 0.3745, 0.4819], ["Zr", 0.0826, 0.9363, 0.4258], ["O", 0.2169, 0.5678, 0.7766], ["O", 0.1596, 0.3155, 0.6953], ["O", 0.1413, 0.3096, 0.8101], ["O", 0.6365, 0.3971, 0.7366], ["Zr", 0.3751, 0.0505, 0.7317], ["Zr", 0.6115, 0.7594, 0.5865], ["O", 0.7424, 0.8905, 0.5279], ["O", 0.1746, 0.563, 0.6417], ["Zr", 0.2484, 0.0427, 0.2963], ["O", 0.0509, 0.505, 0.3974], ["Zr", 0.9527, 0.5853, 0.4427], ["Zr", 0.9819, 0.4261, 0.2922], ["Mg", 0.5802, 0.5318, 0.693], ["O", 0.8517, 0.337, 0.7137], ["O", 0.3254, 0.6099, 0.3882], ["O", 0.1086, 0.6299, 0.2944], ["O", 0.0379, 0.043, 0.7546], ["Mg", 0.3469, 0.4134, 0.3199], ["O", 0.1164, 0.726, 0.584], ["O", 0.9876, 0.1677, 0.6222], ["Zr", 0.5066, 0.321, 0.8055], ["O", 0.3403, 0.8458, 0.717], ["O", 0.9812, 0.2236, 0.4042], ["O", 0.614, 0.7472, 0.4407], ["O", 0.5292, 0.1488, 0.7938], ["O", 0.3457, 0.7879, 0.5213], ["O", 0.8039, 0.3729, 0.3324], ["O", 0.55, 0.2673, 0.4081], ["O", 0.9805, 0.5704, 0.7968], ["O", 0.6096, 0.6028, 0.5359], ["O", 0.8404, 0.3168, 0.6094], ["Zr", 0.486, 0.9865, 0.552], ["O", 0.4108, 0.5666, 0.6961], ["O", 0.757, 0.5813, 0.4419], ["Mg", 0.5906, 0.5807, 0.4011], ["O", 0.2296, 0.9331, 0.7877], ["O", 0.0829, 0.3879, 0.5593], ["O", 0.6885, 0.0879, 0.4021], ["O", 0.1275, 0.0507, 0.5977], ["O", 0.7646, 0.678, 0.7494], ["O", 0.0661, 0.0199, 0.5031], ["O", 0.8847, 0.1705, 0.5091], ["O", 0.3116, 0.0006, 0.5558], ["O", 0.2748, 0.3143, 0.5888], ["Zr", 0.5005, 0.068, 0.4293], ["O", 0.3369, 0.2133, 0.8585], ["O", 0.305, 0.9097, 0.3239], ["Zr", 0.389, 0.4483, 0.5258], ["Zr", 0.0364, 0.4172, 0.8229], ["Zr", 0.0687, 0.1813, 0.5495], ["O", 0.8959, 0.1769, 0.2965], ["Mg", 0.2828, 0.4526, 0.6393], ["Mg", 0.3811, 0.7316, 0.6696], ["Zr", 0.0837, 0.0986, 0.6723], ["O", 0.8375, 0.2684, 0.8203], ["O", 0.2893, 0.0551, 0.4341], ["Zr", 0.0843, 0.8798, 0.5538], ["Mg", 0.0334, 0.6304, 0.6454], ["O", 0.8784, 0.912, 0.4329], ["Zr", 0.7767, 0.0164, 0.4565], ["O", 0.0896, 0.0115, 0.3515], ["O", 0.0013, 0.7728, 0.482], ["O", 0.0398, 0.5485, 0.5043], ["Zr", 0.715, 0.1684, 0.7607], ["O", 0.4797, 0.5001, 0.7955], ["Zr", 0.8398, 0.8989, 0.7451], ["Zr", 0.2938, 0.435, 0.7568], ["O", 0.813, 0.3687, 0.4568], ["Mg", 0.6097, 0.3525, 0.3363], ["Zr", 0.1744, 0.4163, 0.4233], ["Mg", 0.8372, 0.2861, 0.393], ["Mg", 0.1775, 0.1396, 0.8075], ["Mg", 0.9901, 0.3299, 0.6561], ["O", 0.0436, 0.7088, 0.7117], ["O", 0.7324, 0.0015, 0.75], ["Zr", 0.176, 0.7388, 0.767], ["O", 0.5411, 0.4855, 0.337], ["O", 0.5111, 0.8644, 0.6112], ["O", 0.2328, 0.2209, 0.2885], ["O", 0.757, 0.4477, 0.5431], ["O", 0.2926, 0.5518, 0.4861], ["Zr", 0.7914, 0.7524, 0.4927], ["Zr", 0.3719, 0.1861, 0.5985], ["O", 0.2843, 0.0941, 0.6729], ["O", 0.8736, 0.7597, 0.5656], ["O", 0.5436, 0.1518, 0.6019], ["O", 0.5717, 0.9491, 0.4823], ["O", 0.3706, 0.8581, 0.4132], ["O", 0.1503, 0.931, 0.2355], ["H", 0.7974, 0.1131, 0.3026], ["H", 0.8963, 0.3132, 0.2018], ["H", 0.1269, 0.8335, 0.235], ["H", 0.5126, 0.124, 0.29], ["H", 0.7641, 0.9018, 0.8497], ["H", 0.1448, 0.5031, 0.9176], ["H", 0.7645, 0.4826, 0.8609], ["H", 0.3417, 0.1854, 0.8929]]}, "definitions": "The barrier for holes is the channel's valence edge less the insulator's, and that for electrons is the insulator's conduction edge less the channel's. By our own rule, the glass's valence edge passes over one filled level for every 20 anions, which in oxides usually puts it 0.2 to 0.7 eV under the highest, and with nitrogen can put it further. Its conduction edge passes over up to as many empty levels that are spread over fewer than ten atoms.", "run_times": ["r²SCAN and HSE06 on the channel in our DFT code, 2 runs (3 to 12 atoms): 22 to 28 s each on 16 vCPUs (AMD EPYC, Intel Xeon).", "melt, quench and vibrations of the glass with PET-MAD, 6 runs (108 atoms): 1,157 to 1,258 s each on 4 vCPUs (Intel Xeon).", "r²SCAN relaxation of the glass in our DFT code, 6 runs (108 atoms): 94 to 515 s each on 16 vCPUs (AMD EPYC, Intel Xeon).", "levels of the glass in our DFT code, once with HSE06 and twice with dielectric-dependent PBE0, 6 runs (108 atoms): 250 to 481 s each on 16 vCPUs (AMD EPYC).", "melt and quench of the film with PET-MAD, 16 runs (128 atoms): 1,158 to 2,817 s each on 4 vCPUs (AMD EPYC, Intel Xeon).", "relaxation of the sheet on the film with PET-MAD and D3, 16 runs (164 atoms): 491 to 962 s each on 4 vCPUs (AMD EPYC).", "r²SCAN+rVV10 relaxation of the stack in our DFT code, 16 runs (164 atoms): 63 to 122 s each on 16 vCPUs (AMD EPYC)."]}